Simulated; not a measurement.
{"formula": "MgZnSeS", "space_group": "R3m", "property": "refractive index and optical absorption", "method": {"name": "r²SCAN by independent particles, moved to HSE06's gap, without excitons, local fields, phonons or spin–orbit coupling", "program": "dft", "known_error": "In our tests on 54 crystals with direct gaps over 1.2 eV, it missed the refractive index measured below the gap by 3% on average, while Abbe numbers were about a quarter too high, and absorption near the edge was often only half the measured."}, "notes": ["The onsets share the error of HSE06's gap. In our tests on 150 semiconductors to which it gave 1 to 4 eV, HSE06 missed the measured gap by 0.3 eV on average, and was up to about 1 eV too narrow in ionic ones.", "The remaining notes are on the crystal's structure and ground state.", "The gap in r²SCAN is typically 20 to 30% too narrow, by our tests."], "caution": "Some of these results are doubtful; see the notes after them.", "structure": {"cell": {"a": 4.01, "c": 19.619}, "sites": [["Mg", "3a", 0, 0, 0], ["Zn", "3a", 0, 0, 0.4922], ["Se", "3a", 0, 0, 0.8683], ["S", "3a", 0, 0, 0.373]], "relaxed_in": "r²SCAN", "starting_structure": "a calculated one from the Alexandria database"}, "values": {"refractive_index_at_long_wavelengths": 2.21, "electronic_permittivity": 4.87, "refractive_index_at_589_nm": 2.31, "refractive_index_at_589_nm_by_polarisation": {"across c": 2.33, "along c": 2.27}, "birefringence_at_long_wavelengths": 0.041, "birefringence_at_589_nm": 0.062, "abbe_number": 15, "onset_of_direct_absorption_at_1_per_μm_eV": 3.06, "onset_above_band_gap_eV": 0.03, "onset_of_direct_absorption_at_10_per_μm_eV": 4.02, "direct_absorption_at_589_nm_per_μm": 0, "efficiency_of_an_ideal_solar_cell_0.5_μm_thick_by_direct_absorption_percent": 3.8}, "ground_state": {"method": "r²SCAN", "program": "dft", "energy_above_hull_meV_per_atom": 26, "magnetic_order": "none"}, "notes_on_the_results": {"notes": ["Every transition is moved up by 0.50 eV, which makes the least direct gap 3.03 eV, as in HSE06. That is also its band gap.", "The transition across r²SCAN's least direct gap, at Γ, is allowed: its Kane energy 2|p|²/m is 8.9 eV, as a mean over polarisations (13 across c and 0.00 along c). That is summed over the 2 transitions within about 0.03 eV of the lowest.", "Some polarisation reaches 1 per μm at 3.04 eV, and at 3.35 eV all of them do, a spread of 0.31 eV. By axis, it is first reached at 3.04 eV across c and 3.35 eV along c.", "Up to 10 eV, the mean ε₂, smoothed, has peaks of 10 at 6.6 eV and 8.7 at 8.5 eV.", "Sunlight (AM1.5G) offers 1.7 mA/cm² above the band gap of 3.03 eV, of which a film 500 nm thick on a mirror, with no reflection at its front, absorbs 1.5. With only the radiative loss of a perfect absorber with that gap, a film's efficiency would be 3.8%.", "Spin–orbit coupling, which is left out, narrows the least direct gap by 0.13 eV, and may move the onsets by as much."]}, "run_times": {"this_property": ["HSE06 single point (4 atoms, 108 k-points): 11 s on 16 vCPUs (AMD EPYC).", "r²SCAN single point with independent-particle optics, 2 runs (4 atoms, 196 k-points): 4 s (1 k-point for the optics, 9 empty bands) and 29 s (18 empty bands) on 4 vCPUs (AMD EPYC).", "Together these used 5.1 vCPU-minutes."]}}